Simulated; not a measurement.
{"formula": "Zn4SeS3", "space_group": "R3m", "property": "point defect", "of": {"defect": "Ni on Zn's site", "site": ["Zn", "3a", 0, 0, 0]}, "method": {"name": "r²SCAN supercell at one k-point, searched from several starting structures in PBEsol, corrected for its size, and set against HSE06's band edges", "program": "VASP 6.6.1, with our DFT code for the band edges and the permittivity, and pydefect 0.10.1 for the correction", "known_error": "Twenty-nine levels of Ti to Cu, nearly all in tetrahedral semiconductors, were 0.2 eV from measured ones on average, but both in gaps of over 3.5 eV were 0.8 too high; formation energies were 0.5 eV off for Schottky and Frenkel pairs, nearly all in halides, and a like calculation of neutral oxygen vacancies was 0.8 eV off."}, "notes": ["Where Ni has a partly filled d or f shell, its levels are less sure, since r²SCAN misplaces such a shell.", "The remaining notes are on the crystal's structure and ground state.", "The gap in r²SCAN is typically 20 to 30% too narrow, by our tests."], "caution": "Some of these results are doubtful; see the notes after them.", "values": {"host_band_gap_eV": 2.72, "stable_charges": [1, 0, -1], "transition_levels": [{"charges": "+1/0", "above_valence_band_eV": 0.2, "below_conduction_band_eV": 2.52}, {"charges": "0/-1", "above_valence_band_eV": 2.0, "below_conduction_band_eV": 0.72}], "formation_energy_with_fermi_level_at_valence_band_top_eV": {"+1": 0.08, "0": 0.28, "-1": 2.28, "-2": 5.62}, "formation_energy_with_fermi_level_in_mid_gap_eV": 0.28, "growth_for_these_energies": {"favours_the_defect": "most", "chemical_potentials_from_elements_at_0_K_eV": {"Ni": -0.21, "Zn": -1.21}, "in_equilibrium_with": ["the phases into which the crystal would decompose, in its place", "solid ZnSe from the Materials Project", "solid NiS"]}, "unpaired_electrons": {"+1": 3, "0": 2, "-1": 1}, "capture_of_a_carrier": {"charge_before": -1, "captures": "hole", "zero_phonon_line_eV": 2.0, "relaxation_energy_eV": 0.22, "mean_phonon_energy_meV": 28, "huang_rhys_factor": 7.9, "classical_barrier_to_nonradiative_capture_eV": 3.59, "emission_peak_if_radiative_eV": 1.78, "emission_width_at_300_K_eV": 0.26}}, "structure": {"cell": {"a": 3.859, "c": 37.837}, "sites": [["Zn", "3a", 0, 0, 0], ["Zn", "3a", 0, 0, 0.2445], ["Zn", "3a", 0, 0, 0.4963], ["Zn", "3a", 0, 0, 0.748], ["Se", "3a", 0, 0, 0.3092], ["S", "3a", 0, 0, 0.0615], ["S", "3a", 0, 0, 0.558], ["S", "3a", 0, 0, 0.8097]], "relaxed_in": "r²SCAN", "starting_structure": "a calculated one from the Alexandria database"}, "ground_state": {"method": "r²SCAN", "program": "our DFT code", "energy_above_hull_meV_per_atom": 10, "magnetic_order": "none"}, "notes_on_the_results": {"notes": ["Charges from +2 to −2 were calculated, in a supercell of 56 atoms whose images lie 10.2 Å apart. There, at one mean-value k-point, away from Γ, VASP relaxed 23 defect structures with PBEsol, and then, with r²SCAN, the best at each charge that the defect held. A relaxation stops, often at its first step in the second functional, once it is predicted to gain under 4 meV more in the first or 8 meV in the second, and that gain is counted. One that runs out of steps may have up to 50 meV left. The size correction (after Kumagai and Oba) uses a static permittivity of 8.8. Of three sites it is on the one that is lowest at a charge of 0, by 0.34 and 0.38 eV in PBEsol. Its other charges were started only there, and on another site its levels may differ. Of the four sites that Zn has, only three were calculated.", "Aligned by the mean electrostatic potential, HSE06's valence-band top lies 0.37 eV below r²SCAN's, and its conduction-band bottom 0.21 eV above r²SCAN's, whose gap is 2.14 eV with the supercell's settings. Unless it is said below, a deep level stays put while those edges move, so its depth changes by that edge's shift.", "At a charge of 0, with two unpaired electrons and 79% of the atoms' spin on one Ni, it has 1 S at 2.27 Å and 3 Se at 2.39 Å, where Zn had 1 S at 2.33 Å and 3 Se at 2.41 Å. At a charge of −1, with one unpaired electron and 89% of the atoms' spin on one Ni, it has 1 S at 2.23 Å and 3 Se at 2.38 Å, where Zn had 1 S at 2.33 Å and 3 Se at 2.41 Å. At a charge of +1, with three unpaired electrons and 59% of the atoms' spin on one Ni, it has 1 S at 2.25 Å and 3 Se at 2.35 Å, where Zn had 1 S at 2.33 Å and 3 Se at 2.41 Å.", "These energies put the crystal 10 meV per atom above its competing phases of other formulas, which is within the functional's error, so it is taken as level with them, which narrows the chemical potentials' range or fixes them.", "At a charge of −1 the defect can capture a hole from the valence-band top, which frees 2.00 eV. The atoms then move, by 1.8 amu^½ Å in mass-weighted distance, and give 0.22 eV to phonons, so the emission peaks at 1.78 eV. Of that relaxation, 0.12 eV is the correction for the cell's size, mostly for the ions' polarisation beyond it. The motion and its forces are only those within the cell. By the forces that set off that motion, the phonons' mean energy is 28 meV, and so the Huang–Rhys factor is 7.9. That makes the band 0.18 eV wide at half its height in the cold, and 0.26 eV at 300 K. The two states' parabolas cross 3.6 eV up, which is the classical barrier to capture without light. Any error in HSE06's gap passes into these energies. Stiff modes rule the phonons' mean energy, so the Huang–Rhys factor is a lower bound. This isn't the light of a transition within Ni's own d or f shells, which wasn't calculated. In our tests in GaN, this method's emission peaks were 0.15 to 0.9 eV too low.", "These numbers aren't settled, and are only for information. With the Fermi level at the valence-band top, the formation energy came out at 0.90 eV at a charge of +2.", "With the Fermi level less than 0.44 eV below the conduction-band bottom its energy is below zero, so it would form until it had pushed the Fermi level back.", "The level (+1/0) lies inside r²SCAN's own valence band, and would leave the gap if it moved with that edge to HSE06's. An electron that might trap itself beside it wasn't sought. Only the nearest neighbours are listed, so longer bonds may be left out. HSE06 often makes so wide a gap too narrow, by a few tenths of an eV or, in the widest, by over 2 eV, so levels may lie further from one edge or both than is given, and one just inside the true gap may be missed. The edges' error also passes into the formation energies of charged states, and of those with a shallow or localised carrier."]}, "run_times": {"this_property": ["Our DFT code, r²SCAN single point (8 atoms, 100 k-points): 6 s on 4 vCPUs (AMD EPYC).", "Our DFT code, HSE06 single point (8 atoms, 100 k-points): 10 min on 16 vCPUs (AMD EPYC).", "Our DFT code, r²SCAN single point with band energies (8 atoms, 128 k-points, bands at 4 k-points): 7 s on 4 vCPUs (Intel Xeon 6975P-C).", "Our DFT code, r²SCAN DFPT Γ-point phonons, permittivity and Born charges with their ground state (8 atoms, 98 k-points, 392-point k-mesh for the density and further k-points of its own for the field's response): 34 s on 16 vCPUs (AMD EPYC).", "pydefect, finite-size charge corrections, 24 runs: 2 to 4 s each on 4 vCPUs (AMD EPYC), summing to 69 s.", "Its runs, timed or not, include those on the perfect crystal, and any on an element, but not those behind its hull of competing phases."]}}